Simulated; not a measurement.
{"formula": "Tl2CdGeTe4", "space_group": "I-42m", "property": "electric field gradients and quadrupole couplings", "method": {"name": "r²SCAN+rVV10", "program": "dft", "known_error": "In our tests on 74 crystals, 83 quadrupole couplings of various elements lay typically 10% from the measured ones, and within 25% four times in five, though small ones can be far off."}, "notes": ["The gradients are for atoms at rest. Vzz is the tensor's principal value of largest size. A coupling is the size of eQVzz/h, for the isotope's tabulated quadrupole moment Q (Stone, IAEA, INDC(NDS)-0833, 2021).", "Spin–orbit coupling is left out, which can move the gradients at and beside Tl and Te. In our tests it moved some heavy elements' by next to nothing, and Bi's in Bi₂Se₃ by over half.", "We haven't compared a gradient at Tl with measurement, so the known error doesn't cover it."], "caution": "The crystal's structure or ground state is in some doubt; see the notes after the results.", "structure": {"cell": {"a": 8.443, "c": 7.102}, "sites": [["Tl", "4c", 0, 0.5, 0], ["Cd", "2a", 0, 0, 0], ["Ge", "2b", 0, 0, 0.5], ["Te", "8i", 0.174, 0.174, 0.2753]], "relaxed_in": "r²SCAN+rVV10", "starting_structure": "a measured one from the Crystallography Open Database"}, "values": {"sites": {"Tl": {"Vzz_1e21_V_per_m2": -7.15, "asymmetry": 0.08}, "Cd": {"Vzz_1e21_V_per_m2": -3.1, "asymmetry": 0.0}, "Ge": {"Vzz_1e21_V_per_m2": 0.4, "asymmetry": 0.0, "Vzz_axis": "along c", "isotope": "73Ge", "quadrupole_coupling_size_MHz": 1.88, "highest_NQR_line_MHz": 0.314}, "Te": {"Vzz_1e21_V_per_m2": 44.2, "asymmetry": 0.41}}}, "ground_state": {"method": "r²SCAN+rVV10", "program": "dft", "energy_above_hull_meV_per_atom": 0, "magnetic_order": "none"}, "notes_on_the_results": {"notes": ["By Löwdin's projections, Ge's p orbital along the axis of Vzz holds 0.82 electrons, and the two across it 0.82 each on average. These counts move charge from anions to cations, so they compare only between sites with like neighbours, and to about 0.03 electron. In our tests an imbalance of under 0.2 electron followed the gradient poorly.", "The remaining notes are on the crystal's structure and ground state.", "In r²SCAN+rVV10, a gap as narrow as this crystal's is often half the real one, or less."]}, "run_times": {"this_property": ["r²SCAN+rVV10 single point with electric field gradients (8 atoms, 192 k-points): 32 s on 4 vCPUs (AMD EPYC).", "r²SCAN+rVV10 single point (8 atoms, 192 k-points): 34 s on 4 vCPUs (AMD EPYC).", "Together these used 4.4 vCPU-minutes."]}}